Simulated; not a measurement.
{"subject": "A step of wet etching: the Si–Si bond of SiF₃–SiH₃, attacked in water by H₂O₂ with HF, as an oxidant, with 3 further water molecules", "context": "The cluster is a free molecule that stands for one site of silicon, with no lattice to hold it. The etchant is met in mixtures of HF and H₂O₂. Clusters and etchants are crossed systematically, so this needn't be a workable etch, and one step's rate isn't a film's etch rate.", "cluster_smiles": "F[Si:1](F)(F)[SiH3:2]", "etchant_smiles": "[OH:3][OH:4].F", "numbered_atoms": "1 is the centre, 2 leaves it, and 3 or an atom like it attacks, and parts from 4. Protons on N, O, S and halogens are free to move, so the names are of the starting forms.", "total_charge": 0, "method": {"search": "A learned potential (OrbMol-v2), with a correction for the solvent that we fitted to DFT, searched at random for the complexes, intermediates and saddles, with protons passing directly or by way of the other molecules. It kept only paths on which the named etchant breaks the named bond, though a water may bind the centre too, and which leave the cluster's other bonds whole. So an attack by another of the molecules, on another bond or on a capping group may be faster. Most of that search ran on a quicker network that we taught to copy the potential, which then refined the lowest. All structures are closed shells, so no path by way of radicals, or of the solid's own electrons and holes, was searched.", "structures_and_vibrations": "B3LYP-D4 in PySCF, in a C-PCM continuum of water with SMD's radii (but at least 2 Å for metals), then converged the lowest candidates, followed each saddle downhill to both its ends by relaxations in short steps, and gave the vibrations, by differences of its forces. Its basis is def2-SVP on H to F, and def2-TZVP on heavier atoms without the main groups' f functions, with diffuse functions on N, chalcogens and halogens. Every structure, vibration and energy here is from DFT or beyond. ", "energies": "Final energies are single points by PySCF, in the def2-TZVPD basis with density fitting, in SMD's continuum of water at 25 °C, with SMD18's radii for Br and I and at least 2 Å for each metal. Elements past Kr have def2's scalar-relativistic core potentials, and there is no other relativity, no spin–orbit coupling and no counterpoise correction. The second continuum is C-PCM, with 1.2 times the van der Waals radii (1.32 Å for H, and at least 2.4 Å for metals) and no surface tensions. The values in a vacuum are on the same structures. There most ions with two or more negative charges don't bind their last electrons, which only the basis holds in. CCSD(T) is a composite estimate of its basis limit in a vacuum, with ωB97M-V's solvation energy added: Hartree–Fock in quadruple zeta, MP2's correlation extrapolated from triple and quadruple zeta (both by PySCF), and Psi4's DLPNO-CCSD(T) less its local MP2 in triple zeta, with its normal cut-offs, but for a tight one on pairs and looser ones on triples. The bases are jun-cc-pV(n+d)Z for H, B to F and Al to Cl, cc-pwCVnZ for the d block, and aug-cc-pwCVnZ less its highest diffuse shell for the heavier p block, with core potentials from Cu on. The d block's outer cores and the heavier p block's d shells are correlated, and other cores are frozen. On 14 small reactions of ours, the local approximation was 0.014 eV (0.6% of their mean size) from canonical CCSD(T) on average, and at most 0.04 eV (3%), and bound every complex a little too weakly.", "charges_and_bond_orders": "Charges, Wiberg's bond orders (both in intrinsic atomic orbitals) and frontier levels are ωB97M-V's in SMD. Atoms are numbered by their lines in that point's own structure, and angles are in degrees.", "free_energies": "A free energy adds to each method's energy the zero-point and thermal terms of a rigid rotor and harmonic oscillator, with Grimme's free-rotor entropy for soft modes, at 1 mol/L. Each state is the lowest arrangement that was found for it, with no symmetry number or entropy of conformers, so values are for one bond. Changes of conformer and of hydrogen bonds, the moves of protons away from an intermediate's centre or within the reactants' and products' complexes, and a metal's uptake of water are all taken to be fast.", "barriers_and_rates": "The barrier is the largest rise in free energy along the path, from the separate reactants, their complex, or any intermediate that is reached before that rise's top. B3LYP-D4, with estimated thermal terms, judges which minima off the path are so reached. But where such a minimum seemed deep enough to raise the barrier, and its way in lay within about 30 kJ/mol of that top, ωB97M-V at 25 °C settles it for all methods. Every method's barrier is along the path that is lowest by ωB97M-V, which needn't be its own lowest. Rates are Eyring's, with no tunnelling or recrossing. The continuum is that of pure water at 25 °C at every temperature, which is a rough stand-in for a hot or concentrated bath, and its own entropy is counted in the energy. Bringing molecules together costs a gas's entropy here, so a barrier from the separate reactants probably grows too fast with temperature, by roughly 15 kJ/mol in 100 K, and these rates give no reliable activation energy."}, "known_errors": "These calculations missed their check against measurements, in every method. On 31 measured rates of molecules in water, ωB97M-V's barriers are 13 kJ/mol (17%) off on average, which is over a hundredfold in rate. It orders 49 of 53 clearly different pairs of molecules' rates rightly, but its differences are about as far off as the measured ones are large. Against 19 etch rates of Si, Ge and their compounds, each taken as one site's barrier, it's 27 kJ/mol (30%) off, and orders only 16 of 21 clear pairs rightly, so it doesn't predict selectivities. Its 22 activation energies are 30 kJ/mol (51%) too low on average. No molecule tested an oxidation, fluoride's attack on Si, or any bond of Si or Ge but Si–O, and nothing tested HfO₂, ZrO₂, a low-k film or any III–V compound but AlN. For Si–Si and Si–H bonds, ωB97M-V's barriers are 4 kJ/mol (5%) off on average against five etch rates of silicon, in baths with no oxidant. In our oxidations by peroxides, ωB97M-V is on average 14 kJ/mol (about 12% of the barrier) above CCSD(T) at 100 highest saddles whose O–O is over 1.7 Å, by up to 49, but on average level with it at 292 shorter ones. So a barrier with a long O–O is probably too high, and its choice between two mechanisms with unlike O–O lengths is unreliable. The products' complex is the lowest oxidised form that was found, which may lie further steps beyond the last saddle. In our own tests, three new searches in place of the one, with an earlier and less thorough way of following them up, moved 102 barriers by 4 kJ/mol (6%) on average, 13 of them by over 10, and by at most 26. Converging and vibrating the structures again in a triple-zeta basis on every atom moved 21 smaller cases' barriers by 1.2 kJ/mol (1.4%) on average, and by at most 4. The forces leave out the grid's response. Adding it, on a finer grid, moved 34 structures' free energies by 0.3 kJ/mol on average (0.4% of a typical barrier), and by at most 3.", "separate_reactants": {"about": "The zero of every level is the cluster alone at 1 mol/L, and the etchant together with its waters at 1 mol/L, each in the continuum. That leaves out the coming together of HF and H₂O₂ from a dilute bath, whose free energy is +10 kJ/mol by ωB97M-V at 1 mol/L, from three waters round each.", "cluster": {"centre": "Si2", "centre's_charge": 1.7, "centre's_neighbours": [{"atoms": "Si2–Si5", "group": "SiH₃, which leaves", "length_ang": 2.333, "bond_order": 0.93, "charge": 0.36}, {"atoms": "Si2–F1", "group": "F", "length_ang": 1.603, "bond_order": 0.65, "charge": -0.58, "hydrogen_bonds_accepted": 0, "angle_from_the_leaving_atom": 114}, {"atoms": "Si2–F3", "group": "F", "length_ang": 1.603, "bond_order": 0.65, "charge": -0.58, "hydrogen_bonds_accepted": 0, "angle_from_the_leaving_atom": 114}, {"atoms": "Si2–F4", "group": "F", "length_ang": 1.603, "bond_order": 0.65, "charge": -0.58, "hydrogen_bonds_accepted": 0, "angle_from_the_leaving_atom": 114}], "highest_filled_eV": -11.341, "lowest_empty_eV": 0.839}, "etchant_with_its_waters": {"molecules": "H₂O₂ + HF + 3 H₂O", "highest_filled_eV": -10.851}}, "mechanism": "oxidation in several steps", "lowest_path_found": [{"point": "the reactants' complex", "molecules": "Si₂H₃F₃ + H₂O₂ + HF + 3 H₂O", "free_energy_at_25_C_kJ_per_mol": {"ωB97M-V": 27.8, "PBE0-D3(BJ)": 31.9, "r²SCAN-D4": 28.1, "LC-ωPBE-D3(BJ)": 31.1, "CCSD(T)": 32.9, "ωB97M-V in C-PCM": 30.2}, "energy_without_thermal_terms_by_ωB97M-V_kJ_per_mol": -22.5, "centre": "Si2", "centre's_charge": 1.65, "centre's_neighbours": [{"atoms": "Si2–Si5", "group": "SiH₃, which leaves", "length_ang": 2.329, "bond_order": 0.93, "charge": 0.37}, {"atoms": "Si2–F1", "group": "F", "length_ang": 1.603, "bond_order": 0.64, "charge": -0.57, "hydrogen_bonds_accepted": 0, "angle_from_the_leaving_atom": 119}, {"atoms": "Si2–F3", "group": "F", "length_ang": 1.62, "bond_order": 0.62, "charge": -0.59, "hydrogen_bonds_accepted": 0, "angle_from_the_leaving_atom": 109}, {"atoms": "Si2–F4", "group": "F", "length_ang": 1.612, "bond_order": 0.63, "charge": -0.57, "hydrogen_bonds_accepted": 1, "angle_from_the_leaving_atom": 117}]}, {"point": "saddle 1", "what": "Between the two ends of its descents, Si2–O6 forms, H17 moves from F8 to O9 and H20 moves from O6 to O10.", "unstable_mode_per_cm": "395i", "that_mode_mostly_changes": ["O10–H20", "O6–H20"], "free_energy_at_25_C_kJ_per_mol": {"ωB97M-V": 37.2, "PBE0-D3(BJ)": 33.4, "r²SCAN-D4": 23.7, "LC-ωPBE-D3(BJ)": 33.2, "CCSD(T)": 49.4, "ωB97M-V in C-PCM": 44.3}, "energy_without_thermal_terms_by_ωB97M-V_kJ_per_mol": -9.5, "centre": "Si2", "centre's_charge": 1.64, "centre's_neighbours": [{"atoms": "Si2–Si5", "group": "SiH₃, which leaves", "length_ang": 2.342, "bond_order": 0.91, "charge": 0.32}, {"atoms": "Si2–F1", "group": "F", "length_ang": 1.677, "bond_order": 0.54, "charge": -0.63, "hydrogen_bonds_accepted": 0, "angle_from_the_leaving_atom": 94}, {"atoms": "Si2–F3", "group": "F", "length_ang": 1.632, "bond_order": 0.6, "charge": -0.59, "hydrogen_bonds_accepted": 0, "angle_from_the_leaving_atom": 126}, {"atoms": "Si2–F4", "group": "F", "length_ang": 1.641, "bond_order": 0.59, "charge": -0.58, "hydrogen_bonds_accepted": 1, "angle_from_the_leaving_atom": 120}, {"atoms": "Si2–O6", "group": "OH(O)", "length_ang": 1.934, "bond_order": 0.38, "charge": -0.43, "hydrogen_bonds_accepted": 0, "angle_from_the_leaving_atom": 91}], "other_changing_bonds": [{"atoms": "O6–H20", "length_ang": 1.192, "bond_order": 0.43}, {"atoms": "F8–H17", "length_ang": 1.094, "bond_order": 0.46}, {"atoms": "O9–H17", "length_ang": 1.266, "bond_order": 0.37}, {"atoms": "O10–H20", "length_ang": 1.224, "bond_order": 0.4}]}, {"point": "intermediate 1", "what": "an adduct", "molecules": "Si₂H₄O₂F₃⁻ + HF + H₃O⁺ + 2 H₂O", "free_energy_at_25_C_kJ_per_mol": {"ωB97M-V": 33.0, "PBE0-D3(BJ)": 29.1, "r²SCAN-D4": 17.3, "LC-ωPBE-D3(BJ)": 33.5, "CCSD(T)": 43.9, "ωB97M-V in C-PCM": 44.5}, "energy_without_thermal_terms_by_ωB97M-V_kJ_per_mol": -19.9, "centre": "Si2", "centre's_charge": 1.65, "centre's_neighbours": [{"atoms": "Si2–Si5", "group": "SiH₃, which leaves", "length_ang": 2.36, "bond_order": 0.86, "charge": 0.29}, {"atoms": "Si2–F1", "group": "F", "length_ang": 1.701, "bond_order": 0.5, "charge": -0.64, "hydrogen_bonds_accepted": 0, "angle_from_the_leaving_atom": 88}, {"atoms": "Si2–F3", "group": "F", "length_ang": 1.638, "bond_order": 0.6, "charge": -0.6, "hydrogen_bonds_accepted": 0, "angle_from_the_leaving_atom": 125}, {"atoms": "Si2–F4", "group": "F", "length_ang": 1.655, "bond_order": 0.57, "charge": -0.58, "hydrogen_bonds_accepted": 1, "angle_from_the_leaving_atom": 126}, {"atoms": "Si2–O7", "group": "O(O)", "length_ang": 1.791, "bond_order": 0.52, "charge": -0.53, "hydrogen_bonds_accepted": 1, "angle_from_the_leaving_atom": 87}], "imaginary_modes_counted_as_real_per_cm": ["17i"]}, {"point": "saddle 2", "what": "Between the two ends of its descents, Si2–O11 forms, Si5–O6 forms, Si2–Si5 breaks, O6–O7 breaks and H22 moves from O11 to O7.", "unstable_mode_per_cm": "404i", "that_mode_mostly_changes": ["O6–O7", "Si5–O6"], "free_energy_at_25_C_kJ_per_mol": {"ωB97M-V": 65.3, "PBE0-D3(BJ)": 50.1, "r²SCAN-D4": 15.3, "LC-ωPBE-D3(BJ)": 81.7, "CCSD(T)": 65.3, "ωB97M-V in C-PCM": 76.3}, "energy_without_thermal_terms_by_ωB97M-V_kJ_per_mol": 14.4, "centre": "Si2", "centre's_charge": 1.75, "centre's_neighbours": [{"atoms": "Si2–Si5", "group": "SiH₃, which leaves", "length_ang": 2.444, "bond_order": 0.67, "charge": 0.3}, {"atoms": "Si2–F1", "group": "F", "length_ang": 1.637, "bond_order": 0.58, "charge": -0.6, "hydrogen_bonds_accepted": 0, "angle_from_the_leaving_atom": 95}, {"atoms": "Si2–F3", "group": "F", "length_ang": 1.659, "bond_order": 0.54, "charge": -0.58, "hydrogen_bonds_accepted": 1, "angle_from_the_leaving_atom": 93}, {"atoms": "Si2–F4", "group": "F", "length_ang": 1.665, "bond_order": 0.55, "charge": -0.59, "hydrogen_bonds_accepted": 1, "angle_from_the_leaving_atom": 169}, {"atoms": "Si2–O6", "group": "O(O)", "length_ang": 1.677, "bond_order": 0.71, "charge": -0.58, "hydrogen_bonds_accepted": 0, "angle_from_the_leaving_atom": 74}], "other_changing_bonds": [{"atoms": "Si5–O6", "length_ang": 2.543, "bond_order": 0.17}, {"atoms": "O6–O7", "length_ang": 1.625, "bond_order": 0.78}, {"atoms": "O7–H22", "length_ang": 1.503, "bond_order": 0.2}, {"atoms": "O11–H22", "length_ang": 1.038, "bond_order": 0.63}]}, {"point": "the products' complex", "molecules": "Si₂H₃OF₄⁻ + H₃O⁺ + 3 H₂O", "free_energy_at_25_C_kJ_per_mol": {"ωB97M-V": -551.2, "PBE0-D3(BJ)": -526.1, "r²SCAN-D4": -548.0, "LC-ωPBE-D3(BJ)": -540.7, "CCSD(T)": -554.6, "ωB97M-V in C-PCM": -542.9}, "energy_without_thermal_terms_by_ωB97M-V_kJ_per_mol": -618.2, "centre": "Si2", "centre's_charge": 2.05, "centre's_neighbours": [{"atoms": "Si2–Si5", "group": "SiH₃(O), which leaves", "length_ang": 3.03, "bond_order": 0, "charge": 1.02}, {"atoms": "Si2–F1", "group": "F", "length_ang": 1.691, "bond_order": 0.52, "charge": -0.63, "hydrogen_bonds_accepted": 0}, {"atoms": "Si2–F3", "group": "F", "length_ang": 1.698, "bond_order": 0.51, "charge": -0.61, "hydrogen_bonds_accepted": 1}, {"atoms": "Si2–F4", "group": "F", "length_ang": 1.63, "bond_order": 0.61, "charge": -0.59, "hydrogen_bonds_accepted": 0}, {"atoms": "Si2–O7", "group": "O(Si)", "length_ang": 1.659, "bond_order": 0.67, "charge": -1.01, "hydrogen_bonds_accepted": 1}, {"atoms": "Si2–F8", "group": "F", "length_ang": 1.644, "bond_order": 0.58, "charge": -0.58, "hydrogen_bonds_accepted": 1}]}], "barrier": {"at_25_C_kJ_per_mol": {"ωB97M-V": 65.3, "PBE0-D3(BJ)": 50.1, "r²SCAN-D4": 28.1, "LC-ωPBE-D3(BJ)": 81.7, "CCSD(T)": 65.3, "ωB97M-V in C-PCM": 76.3}, "range_over_the_methods_kJ_per_mol": 53.6, "that_range_as_percent_of_ωB97M-V's_barrier": 82, "by_ωB97M-V_it_runs": "from the separate reactants to saddle 2", "its_parts_by_ωB97M-V_kJ_per_mol": {"energy_in_a_vacuum": 26.3, "the_continuum": -11.9, "zero_point_energy": -1.4, "thermal_enthalpy": 0.1, "minus_T_times_entropy": 52.3}, "the_same_rise_by_the_structures'_B3LYP-D4_kJ_per_mol": 45.8}, "rates": [{"celsius": 25, "barrier_by_ωB97M-V_kJ_per_mol": 65.3, "log10_of_the_rate_per_second_with_1_mol_per_L_of_etchant_with_its_parts_together": {"ωB97M-V": 1.3, "PBE0-D3(BJ)": 4.0, "r²SCAN-D4": 7.9, "LC-ωPBE-D3(BJ)": -1.5, "CCSD(T)": 1.4, "ωB97M-V in C-PCM": -0.6}}, {"celsius": 80, "barrier_by_ωB97M-V_kJ_per_mol": 75.5, "log10_of_the_rate_per_second_with_1_mol_per_L_of_etchant_with_its_parts_together": {"ωB97M-V": 1.7, "PBE0-D3(BJ)": 3.9, "r²SCAN-D4": 7.4, "LC-ωPBE-D3(BJ)": -0.7, "CCSD(T)": 1.7, "ωB97M-V in C-PCM": 0.1}}], "other_minima": [{"point": "intermediate 2", "what": "an adduct", "molecules": "Si₂H₃F₄⁻ + H₂O₂ + H₃O⁺ + 2 H₂O", "free_energy_at_25_C_kJ_per_mol": {"ωB97M-V": 9.7, "PBE0-D3(BJ)": 12.7, "r²SCAN-D4": 6.3, "LC-ωPBE-D3(BJ)": 13.3, "CCSD(T)": 19.2, "ωB97M-V in C-PCM": 27.0}, "energy_without_thermal_terms_by_ωB97M-V_kJ_per_mol": -54.0, "centre": "Si2", "centre's_charge": 1.66, "centre's_neighbours": [{"atoms": "Si2–Si5", "group": "SiH₃, which leaves", "length_ang": 2.343, "bond_order": 0.9, "charge": 0.3}, {"atoms": "Si2–F1", "group": "F", "length_ang": 1.743, "bond_order": 0.46, "charge": -0.62, "hydrogen_bonds_accepted": 1, "angle_from_the_leaving_atom": 89}, {"atoms": "Si2–F3", "group": "F", "length_ang": 1.655, "bond_order": 0.58, "charge": -0.58, "hydrogen_bonds_accepted": 1, "angle_from_the_leaving_atom": 124}, {"atoms": "Si2–F4", "group": "F", "length_ang": 1.657, "bond_order": 0.57, "charge": -0.58, "hydrogen_bonds_accepted": 1, "angle_from_the_leaving_atom": 123}, {"atoms": "Si2–F8", "group": "F", "length_ang": 1.694, "bond_order": 0.52, "charge": -0.65, "hydrogen_bonds_accepted": 0, "angle_from_the_leaving_atom": 95}]}], "net_reaction": {"about": "That bond's reaction with the neutral reagent, between separate molecules in the continuum with no explicit water, each at 1 mol/L but for water, which is pure. The path's own products may differ from these, as by taking up water. Against eight measured equilibria, ωB97M-V's net reactions are 28 kJ/mol (109%) too favourable for the four in which HF replaces a borate's OH, and 6 (47%) off on average for the rest.", "smiles": "F[Si](F)(F)[SiH3] + OO >> F[Si](F)(F)O[SiH3] + O", "free_energy_at_25_C_kJ_per_mol": {"ωB97M-V": -533.8, "PBE0-D3(BJ)": -510.5, "r²SCAN-D4": -526.3, "LC-ωPBE-D3(BJ)": -523.2, "CCSD(T)": -548.0, "ωB97M-V in C-PCM": -536.7}, "energy_without_thermal_terms_by_ωB97M-V_kJ_per_mol": -551.9}, "other_saddles_or_held_points": {"about": "These are the structures' own B3LYP-D4 energies, with no thermal terms, above the reactants' complex. None is on the paths above.", "list": [{"between": ["the reactants' complex", "intermediate 2"], "is_a_saddle": true, "energy_kJ_per_mol": 8.7, "changing_bonds_ang": ["Si–F 2.31", "F–H 1.17", "O–H 1.18", "O–H 1.02"]}, {"between": ["intermediate 2", "an adduct"], "is_a_saddle": true, "energy_kJ_per_mol": 9.0, "changing_bonds_ang": ["Si–O 2.28"]}, {"between": ["the products' complex", "intermediate 2"], "is_a_saddle": true, "energy_kJ_per_mol": 32.0, "changing_bonds_ang": ["Si–Si 2.49", "Si–O 1.87", "Si–O 2.66", "O–O 1.66", "O–H 1.51", "O–H 1.05", "O–H 1.49", "O–H 1.03"]}]}, "starts_in_the_search": 8457, "series": ["Si–SiH₃, with F or SiH₃ on the centre, in which what changes is the number of SiH₃ groups on the centre", "Si–SiH₃, with H or F on the centre, in which what changes is the number of F groups on the centre", "Si–SiH₃, with OH or F on the centre, in which what changes is the number of F groups on the centre", "MF₃–M′H₃, in which what changes is the elements M and M′", "SiF₃ bound to a larger piece of Si or SiGe, in which what changes is the group that leaves", "SiF₃ bound to a substituted Si, in which what changes is the group that leaves", "SiF₃ bound to a dopant, in which what changes is the group that leaves", "SiF₃–SiH₃ with each etchant"], "structures_ang": {"the separate cluster": ["F 1.771 1.424 -0.032", "Si 0.214 1.066 0.100", "F -0.516 1.972 -1.004", "F -0.239 1.682 1.509", "Si -0.243 -1.211 -0.113", "H 0.232 -1.633 -1.451", "H 0.488 -1.914 0.967", "H -1.707 -1.386 0.023"], "the reactants' complex": ["F -0.458 -1.794 -0.153", "Si -1.089 -1.232 1.209", "F -0.929 -2.518 2.181", "F -0.023 -0.222 1.874", "Si -3.322 -0.571 1.216", "O -1.231 0.892 -0.271", "O -1.495 0.788 -1.678", "F 0.654 -0.400 -2.808", "O 2.530 -1.021 -1.435", "O 0.843 2.526 -0.144", "O 2.545 0.541 0.764", "H -3.812 -0.510 -0.178", "H -3.410 0.748 1.881", "H -4.101 -1.574 1.984", "H 3.399 0.711 1.193", "H -0.723 0.280 -2.026", "H 1.442 -0.672 -2.206", "H 2.456 -1.947 -1.152", "H 2.560 -0.483 -0.600", "H -0.464 1.543 -0.218", "H 1.102 2.829 -1.028", "H 1.558 1.911 0.139", "H 1.969 0.175 1.457"], "saddle 1": ["F 0.042 1.033 -3.356", "Si 0.360 0.206 -1.932", "F -0.749 -0.945 -2.263", "F -0.242 1.421 -1.008", "Si 2.659 0.069 -2.357", "O 0.555 -0.841 -0.318", "O 1.407 -0.186 0.628", "F -3.299 -0.357 0.897", "O -2.055 1.634 1.131", "O -1.240 -1.930 0.873", "O -0.081 0.928 2.747", "H 2.853 -0.322 -3.777", "H 3.365 -0.905 -1.489", "H 3.259 1.416 -2.163", "H -0.351 0.249 3.385", "H 2.075 -0.870 0.821", "H -2.752 0.585 1.000", "H -1.558 1.738 0.296", "H -1.345 1.408 1.807", "H -0.341 -1.342 0.287", "H -2.063 -1.362 0.901", "H -0.977 -2.086 1.796", "H 0.479 0.457 2.092"], "intermediate 1": ["F -3.630 0.541 -0.689", "Si -1.936 0.537 -0.850", "F -2.043 0.794 -2.464", "F -1.907 -1.095 -0.575", "Si -1.863 2.227 0.797", "O 0.482 -0.301 -1.836", "O -0.147 0.611 -0.883", "F 3.189 -0.658 1.089", "O 1.681 -2.103 -0.398", "O -0.356 -2.867 0.899", "O 1.903 1.295 0.717", "H -2.368 1.658 2.077", "H -0.536 2.837 1.057", "H -2.795 3.312 0.387", "H 2.404 1.975 0.238", "H 1.122 1.066 0.140", "H 2.322 -1.621 0.208", "H 0.891 -2.448 0.184", "H 1.280 -1.395 -1.006", "H 1.017 0.303 -2.382", "H -0.314 -2.652 1.845", "H -1.028 -2.263 0.524", "H 2.633 0.245 0.923"], "saddle 2": ["F -1.320 -2.794 1.445", "Si -0.599 -1.500 0.749", "F -1.187 -0.114 1.444", "F -1.728 -1.418 -0.473", "Si 1.364 -1.554 2.203", "O 0.738 -1.569 -0.261", "O 0.574 -1.576 -1.878", "F 1.591 2.185 -0.439", "O -2.187 1.102 -1.604", "O 0.164 2.327 1.486", "O 0.267 0.910 -2.280", "H 2.267 -0.386 2.035", "H 2.176 -2.794 2.079", "H 0.856 -1.508 3.609", "H -0.398 1.527 1.525", "H 1.478 -1.871 -2.092", "H 0.802 1.405 -1.596", "H -2.806 1.129 -2.351", "H -2.298 0.218 -1.202", "H 0.974 2.257 0.390", "H -0.448 3.078 1.412", "H 0.448 -0.104 -2.151", "H -0.730 1.051 -2.050"], "the products' complex": ["F 1.270 -2.795 0.289", "Si 0.209 -1.811 -0.586", "F -0.802 -0.842 -1.547", "F -0.284 -3.114 -1.435", "Si -0.397 -1.794 2.382", "O -0.025 2.505 -0.422", "O -0.585 -1.331 0.790", "F 1.494 -0.934 -1.116", "O -1.837 1.153 0.773", "O -0.354 1.546 -2.782", "O 2.215 1.435 0.286", "H -0.603 -3.252 2.530", "H 0.940 -1.407 2.886", "H -1.441 -1.064 3.135", "H 0.862 2.116 -0.092", "H -1.512 0.227 0.687", "H -0.468 0.614 -2.500", "H -0.774 2.002 0.080", "H 0.437 1.553 -3.345", "H -2.680 1.179 0.295", "H 2.275 1.245 1.237", "H 2.175 0.561 -0.146", "H -0.115 2.207 -1.400"], "intermediate 2": ["F 1.091 -1.033 1.370", "Si -0.465 -1.445 0.701", "F 0.229 -1.398 -0.801", "F -1.012 0.034 1.206", "Si -0.480 -3.353 2.063", "O -1.479 2.391 -0.114", "O -2.225 1.935 -1.257", "F -1.972 -1.762 -0.004", "O -0.105 0.688 -2.580", "O 2.486 1.154 0.612", "O 1.018 2.406 -1.009", "H -0.343 -2.947 3.488", "H 0.688 -4.212 1.726", "H -1.714 -4.168 1.925", "H -1.444 1.596 0.463", "H -1.540 1.482 -1.811", "H 2.696 1.675 1.403", "H 0.019 0.574 -3.535", "H 0.022 -0.190 -2.170", "H 2.002 0.360 0.935", "H 1.629 1.904 -0.319", "H 0.133 2.569 -0.562", "H 0.765 1.741 -1.731"]}, "run_times": ["search by a learned potential (OrbMol-v2) plus a model of solvation, 2 runs (15 to 23 atoms): 381 to 1,171 s each on 16 vCPUs (AMD EPYC, Intel Xeon).", "convergence of saddles, with the descents to their ends, by B3LYP-D4 in C-PCM water, in PySCF, 6 runs (23 atoms): 227 to 2,428 s each on 8 vCPUs (AMD EPYC, Intel Xeon).", "relaxation of the lowest candidates by B3LYP-D4 in C-PCM water, in PySCF, 4 runs (23 atoms): 327 to 388 s each on 8 vCPUs (AMD EPYC, Intel Xeon).", "vibrations by B3LYP-D4 in C-PCM water, in PySCF, 6 runs (23 atoms): 527 to 755 s each on 16 vCPUs (AMD EPYC, Intel Xeon).", "def2-TZVPD single points in PySCF, in four functionals in SMD water, and in ωB97M-V also in C-PCM and a vacuum, 12 runs (3 to 23 atoms): 18 to 1,433 s each on 4 vCPUs (AMD EPYC, Intel Xeon).", "search by a learned potential (OrbMol-v2) plus a model of solvation, 4 runs (3 to 9 atoms): 10 to 175 s each on 4 vCPUs (AMD EPYC).", "relaxation of the lowest candidates by B3LYP-D4 in C-PCM water, in PySCF, 5 runs (3 to 15 atoms): 17 to 142 s each on 4 vCPUs (AMD EPYC).", "vibrations by B3LYP-D4 in C-PCM water, in PySCF, 5 runs (3 to 15 atoms): 7 to 336 s each on 4 vCPUs (AMD EPYC, Intel Xeon)."]}